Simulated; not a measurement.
{"formula": "ZrMoFe4", "space_group": "F-43m", "property": "optical response and colour of a metal", "method": {"name": "r²SCAN", "program": "dft", "known_error": "In our tests on 21 metals, its reflectance near 633 nm missed the measured one by 4 percentage points in the median, but by 19 to 28 in copper, TiN and AuAl₂, and in an earlier test by 38 in VN."}, "notes": ["The spectrum is that of independent particles, without local fields or spin–orbit coupling. The free electrons' damping isn't calculated, but taken as 0.1 eV. The transitions between bands are smeared by 0.1 eV, and their lifetimes, which would smooth peaks and dips, are left out.", "A reflectance is a flat surface's at normal incidence, and the colour is that of its mirror reflection in daylight. They and ε are means over polarisations. The film is free-standing and has that mean ε, and the sunlight is AM1.5G. The sphere is far smaller than the wavelength, and a value for a range is a mean over photon energy.", "These are the figures of the magnetic order that is given, and can change much with that order. The plasma energy and colour can be far off if the moments are false.", "The lowest plasmon is taken as the first energy at which ε₁ rises through zero with an ε₂ under 2, or under 5 if that zero is sharp. The strongest peak of energy loss can lie far higher. Over 8 eV ε₁ often grazes zero, so the plasmon can be many eV wide, and another zero could have counted. Its energy hasn't been tested against measurement.", "The remaining notes are on the crystal's structure and ground state.", "r²SCAN puts the magnetic metals Cr, Fe and Co too low in energy beside many of their compounds, so one that has been made can seem unstable, most of all where that element is among its competing phases.", "r²SCAN can give a metal moments that are too large, or that the real one lacks, and can choose the wrong order."], "structure": {"cell": {"a": 6.951}, "sites": [["Zr", "4a", 0, 0, 0], ["Mo", "4c", 0.25, 0.25, 0.25], ["Fe", "16e", 0.6243, 0.6243, 0.6243]], "relaxed_in": "r²SCAN", "starting_structure": "a calculated one from the Alexandria database"}, "values": {"unscreened_plasma_energy_of_free_electrons_eV": 3.05, "lowest_plasmon_eV": 9.19, "interband_onset_eV": null, "reflectance_percent": {"450 nm": 58, "550 nm": 60, "633 nm": 60, "650 nm": 61}, "permittivity_at_633_nm": {"ε1": -1.3, "ε2": 29}, "interband_ε2": {"0.5 eV": 35, "0.75 eV": 60, "1 eV": 69, "1.25 eV": 43, "1.5 eV": 34, "2 eV": 28, "3 eV": 18, "5 eV": 9.7}, "plasmonic_quality_−ε1/ε2_at_633_nm": 0.05, "colour_CIELAB": {"L*": 82, "a*": -1, "b*": 2, "C*": 2}, "sunlight_absorbed_by_an_opaque_piece_percent": 38, "daylight_through_a_10_nm_film_percent": 15, "absorption_of_a_small_sphere_in_water_um2_per_um3": {"400 to 700 nm": 11, "700 to 1350 nm": 3.4}, "mean_interband_ε2_from_800_to_2500_nm": 50}, "ground_state": {"method": "r²SCAN", "program": "dft", "energy_above_hull_meV_per_atom": 130, "magnetic_order": "ferromagnetic"}, "notes_on_the_results": {"notes": ["The mean ε₁ first rises through zero at 0.41 eV, but with an ε₂ of 53 that is too damped to count as a plasmon. The lowest zero that is sharp, or has little loss, is the plasmon at 9.19 eV.", "Up to 8 eV, the mean ε₂ of the transitions between bands has a local peak of 68 at 0.9 eV. It is already over 1 at 0.3 eV, the lowest energy that is looked at, so no onset is given. A clear window, in which it stays under 1 just above the plasmon, is looked for only where the plasmon lies under 5 eV.", "The absorption of a small sphere of it in water has no strong, clear peak between 0.5 and 5 eV, but rises to 49 μm² per μm³ by 5 eV. The sphere's plasmon needs ε₁ near −3.5 and a small ε₂."]}, "run_times": {"this_property": ["r²SCAN single point with independent-particle optics (6 atoms, 1,024 k-points, 108 bands, k·p interpolation between the k-points, spin-polarised): 96 s on 4 vCPUs (Intel Xeon)."]}}